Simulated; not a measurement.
{"formula": "ZnSiP2", "space_group": "I-42d", "property": "cell", "units": {"volume": "Å³ per atom", "a": "Å", "c": "Å"}, "notes": ["A calculated cell leaves out zero-point and thermal expansion, unless its method names them.", "The starting structure is a calculated one from the Open Quantum Materials Database, with 8 atoms in the primitive cell.", "A method without structure_from relaxed the crystal itself. Its time sums all of its runs on this crystal, with any search of magnetic orders. A method with structure_from starts from that ground state, whose runs its time leaves out, and so does one with relaxed_again_from, which then relaxes the crystal by its own method. Runs on elements and free atoms, which many crystals share, are mostly left out too. Machines differ, so like runs' times can differ severalfold. K-points are counted before symmetry."], "calculated": {"the local density approximation": [{"method": "LDA", "program": "our DFT code", "values": {"volume": 18.26, "a": 5.306, "c": 10.379}, "vCPU_hours": 0.018, "longest_run": "Our DFT code, LDA relaxation (8 atoms, 75 k-points, 5 steps): 5 s on 4 vCPUs (AMD EPYC)"}], "GGAs": [{"method": "AM05", "program": "VASP 6.6.1", "values": {"volume": 18.76, "a": 5.359, "c": 10.453}}, {"method": "BLYP", "program": "our DFT code", "values": {"volume": 20.26, "a": 5.503, "c": 10.705}, "vCPU_hours": 0.028, "longest_run": "Our DFT code, BLYP relaxation (8 atoms, 75 k-points, 5 steps): 9 s on 4 vCPUs (AMD EPYC)"}, {"method": "PBE", "program": "our DFT code", "values": {"volume": 19.34, "a": 5.419, "c": 10.538}, "vCPU_hours": 0.027, "longest_run": "Our DFT code, PBE relaxation (8 atoms, 75 k-points, 5 steps): 6 s on 4 vCPUs (AMD EPYC)"}, {"method": "PBEsol", "program": "our DFT code", "values": {"volume": 18.71, "a": 5.353, "c": 10.444}, "vCPU_hours": 0.026, "longest_run": "Our DFT code, PBEsol single point with band energies (8 atoms, 75 k-points, bands at 61 k-points): 6 s on 4 vCPUs (AMD EPYC)"}, {"method": "revPBE", "program": "our DFT code", "values": {"volume": 19.69, "a": 5.455, "c": 10.591}, "vCPU_hours": 0.022, "longest_run": "Our DFT code, revPBE single point with band energies (8 atoms, 75 k-points, bands at 61 k-points): 6 s on 4 vCPUs (AMD EPYC)"}, {"method": "RPBE", "program": "our DFT code", "values": {"volume": 19.83, "a": 5.468, "c": 10.611}, "vCPU_hours": 0.027, "longest_run": "Our DFT code, RPBE relaxation (8 atoms, 75 k-points, 5 steps): 9 s on 4 vCPUs (AMD EPYC)"}, {"method": "PBEsol, at 300 K with vibrations, on the crystal relaxed again in that", "program": "Our DFT code; the learned potential PET-OMAD; the learned potential PET-MAD; the learned potential PET-OMat", "relaxed_again_from": "r²SCAN", "calculation": "quasi-harmonic phonons", "notes": ["Learned potentials only chose its wavevectors and screened its stability."], "values": {"volume": 18.84}, "details": {"volume": "and 18.70 without them"}, "vCPU_hours": 7.9, "longest_run": "Our DFT code, PBEsol single point (32 atoms, 48 k-points): 32 s on 16 vCPUs (Intel Xeon)"}], "GGAs with dispersion forces": [{"method": "BEEF-vdW", "program": "VASP 6.6.1", "values": {"volume": 19.42, "a": 5.433, "c": 10.527}}, {"method": "optB86b-vdW", "program": "VASP 6.6.1", "values": {"volume": 19.06, "a": 5.39, "c": 10.497}}, {"method": "optB88-vdW", "program": "VASP 6.6.1", "values": {"volume": 19.32, "a": 5.416, "c": 10.538}}, {"method": "PBE+D3", "program": "our DFT code", "values": {"volume": 18.65, "a": 5.353, "c": 10.416}, "vCPU_hours": 0.03, "longest_run": "Our DFT code, PBE+D3 single point with band energies (8 atoms, 75 k-points, bands at 61 k-points): 12 s on 4 vCPUs (Intel Xeon)"}, {"method": "rev-vdW-DF2", "program": "VASP 6.6.1", "values": {"volume": 19.1, "a": 5.394, "c": 10.504}}, {"method": "revPBE+D3", "program": "our DFT code", "values": {"volume": 18.3, "a": 5.321, "c": 10.339}, "vCPU_hours": 0.029, "longest_run": "Our DFT code, revPBE+D3 relaxation (8 atoms, 75 k-points, 6 steps): 8 s on 4 vCPUs (AMD EPYC)"}, {"method": "rVV10", "program": "VASP 6.6.1", "values": {"volume": 19.54, "a": 5.437, "c": 10.576}}, {"method": "vdW-DF-cx", "program": "VASP 6.6.1", "values": {"volume": 18.86, "a": 5.37, "c": 10.467}}, {"method": "vdW-DF2", "program": "VASP 6.6.1", "values": {"volume": 20.53, "a": 5.534, "c": 10.727}}, {"method": "vdW-DF3-opt2", "program": "VASP 6.6.1", "values": {"volume": 19.02, "a": 5.386, "c": 10.492}}], "meta-GGAs": [{"method": "LAK", "program": "VASP 6.6.1", "values": {"volume": 19.45, "a": 5.436, "c": 10.53}}, {"method": "MS2", "program": "VASP 6.6.1", "values": {"volume": 18.79, "a": 5.367, "c": 10.437}}, {"method": "OFR2", "program": "VASP 6.6.1", "values": {"volume": 18.74, "a": 5.357, "c": 10.446}}, {"method": "revTPSS", "program": "VASP 6.6.1", "values": {"volume": 18.92, "a": 5.381, "c": 10.454}}, {"method": "r²SCAN", "program": "our DFT code", "values": {"volume": 18.92, "a": 5.378, "c": 10.466}, "vCPU_hours": 0.034, "longest_run": "Our DFT code, r²SCAN single point with band energies (8 atoms, 75 k-points, bands at 61 k-points): 8 s on 4 vCPUs (AMD EPYC)"}, {"method": "r²SCAN", "program": "VASP 6.6.1", "values": {"volume": 18.9, "a": 5.377, "c": 10.459}}, {"method": "r²SCAN+D3", "program": "our DFT code", "values": {"volume": 18.64, "a": 5.351, "c": 10.416}, "vCPU_hours": 0.051, "longest_run": "Our DFT code, r²SCAN+D3 relaxation (8 atoms, 75 k-points, 5 steps): 13 s on 4 vCPUs (AMD EPYC)"}, {"method": "r²SCAN+D4", "program": "our DFT code", "values": {"volume": 18.71, "a": 5.357, "c": 10.433}, "vCPU_hours": 0.036, "longest_run": "Our DFT code, r²SCAN+D4 relaxation (8 atoms, 75 k-points, 4 steps): 11 s on 4 vCPUs (AMD EPYC)"}, {"method": "r²SCAN+rVV10", "program": "our DFT code", "values": {"volume": 18.77, "a": 5.363, "c": 10.441}, "vCPU_hours": 0.033, "longest_run": "Our DFT code, r²SCAN+rVV10 single point with band energies (8 atoms, 75 k-points, bands at 61 k-points): 8 s on 4 vCPUs (AMD EPYC)"}, {"method": "SCAN", "program": "VASP 6.6.1", "values": {"volume": 18.75, "a": 5.36, "c": 10.44}}, {"method": "r²SCAN, at 300 K with vibrations", "program": "Our DFT code; the learned potential PET-OMAD; the learned potential PET-MAD; the learned potential PET-OMat", "structure_from": "r²SCAN", "calculation": "quasi-harmonic phonons", "notes": ["Learned potentials only chose its wavevectors and screened its stability."], "values": {"volume": 19.06}, "details": {"volume": "and 18.91 without them"}, "vCPU_hours": 2.8, "longest_run": "Our DFT code, r²SCAN single point (32 atoms, 32 k-points): 37 s on 16 vCPUs (AMD EPYC)"}], "hybrid functionals": [{"method": "B3LYP", "program": "our DFT code", "values": {"volume": 19.75, "a": 5.463, "c": 10.585}, "vCPU_hours": 0.48, "longest_run": "Our DFT code, B3LYP relaxation (8 atoms, 32 k-points, 6 steps): 48 s on 16 vCPUs (AMD EPYC)"}, {"method": "HSE06", "program": "our DFT code", "values": {"volume": 19.09, "a": 5.403, "c": 10.461}, "vCPU_hours": 0.23, "longest_run": "Our DFT code, HSE06 relaxation (8 atoms, 32 k-points, 5 steps): 31 s on 16 vCPUs (AMD EPYC)"}, {"method": "HSE06+D3", "program": "our DFT code", "values": {"volume": 18.41, "a": 5.336, "c": 10.345}, "vCPU_hours": 0.36, "longest_run": "Our DFT code, HSE06+D3 relaxation (8 atoms, 32 k-points, 4 steps): 35 s on 16 vCPUs (AMD EPYC)"}, {"method": "HSEsol", "program": "our DFT code", "values": {"volume": 18.67, "a": 5.357, "c": 10.408}, "vCPU_hours": 0.27, "longest_run": "Our DFT code, HSEsol relaxation (8 atoms, 32 k-points, 4 steps): 27 s on 16 vCPUs (AMD EPYC)"}, {"method": "PBE0", "program": "our DFT code", "values": {"volume": 19.05, "a": 5.399, "c": 10.456}, "vCPU_hours": 0.17, "longest_run": "Our DFT code, PBE0 relaxation (8 atoms, 32 k-points, 5 steps): 17 s on 16 vCPUs (AMD EPYC)"}, {"method": "r²SCAN0", "program": "our DFT code", "values": {"volume": 18.86, "a": 5.38, "c": 10.426}, "vCPU_hours": 0.27, "longest_run": "Our DFT code, r²SCAN0 relaxation (8 atoms, 32 k-points, 4 steps): 31 s on 16 vCPUs (AMD EPYC)"}, {"method": "r²SCANh", "program": "our DFT code", "values": {"volume": 18.89, "a": 5.378, "c": 10.449}, "vCPU_hours": 0.26, "longest_run": "Our DFT code, r²SCANh relaxation (8 atoms, 32 k-points, 4 steps): 28 s on 16 vCPUs (AMD EPYC)"}], "quantum Monte Carlo and coupled clusters": [{"method": "AFQMC", "program": "Our DFT code; VASP 6.6.1", "structure_from": "r²SCAN", "calculation": "AFQMC on the volume", "qualified_as": {"volume": "in a supercell of 8 atoms, carried to the infinite crystal by the RPA"}, "uncertainty_of_the_calculation": {"volume": 0.2}, "notes": ["Our DFT code calculated the energy by auxiliary-field quantum Monte Carlo (AFQMC) at 17.11, 18.91 and 20.90 Å³ per atom, in a supercell of 8 atoms at one k-point, with a basis made from PBEsol's orbitals. VASP carried it to the infinite crystal by the random-phase approximation (RPA) on Hartree–Fock orbitals. The cell's shape changes as it does under a slight pressure in r²SCAN. At each volume, r²SCAN relaxed the atoms."], "values": {"volume": 18.96}}]}}